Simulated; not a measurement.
{"formula": "ZnSO4", "space_group": "F-43m", "property": "dielectric response", "method": {"name": "r²SCAN perturbation theory, at 0 K", "program": "dft", "known_error": "In our tests against measurements, in r²SCAN, electronic permittivities of main-group and closed-shell compounds were typically 4% too high (65 crystals)."}, "notes": ["The indices and the reflectance, at normal incidence, hold well below the gap and above the vibrations, and the polarisability is by Clausius and Mossotti's relation.", "Tensors have x along a and y in the plane of a and b, and a Born tensor is that of the atom at its site's listed position, with a row for each direction of the field.", "The listed frequencies are harmonic, at Γ and transverse, with each degenerate set given once, and a negative one is imaginary. Stability away from Γ wasn't calculated.", "The remaining notes are on the crystal's structure and ground state.", "A real form can lie above another if it is made at high pressure or temperature. DFT can also misrank two forms, as r²SCAN puts rutile above anatase, and hcp Co above bcc.", "The gap in r²SCAN is typically 20 to 30% too narrow, by our tests."], "caution": "Some of these results are doubtful; see the notes after them.", "values": {"static_permittivity": null, "electronic_permittivity": 1.99, "ionic_permittivity": null, "refractive_index": 1.41, "principal_refractive_indices": [1.412, 1.412, 1.412], "birefringence": 0.0, "reflectance_below_the_gap": 0.029, "electronic_polarisability_Å3_per_formula_unit": 7.02, "static_permittivity_tensor": null, "electronic_permittivity_tensor": [[1.99, 0, 0], [0, 1.99, 0], [0, 0, 1.99]], "born_charges_e": [{"site": "Zn", "mean": 2.34}, {"site": "S", "mean": 3.88}, {"site": "O", "mean": -1.56, "tensor": [[-1.56, -0.73, -0.73], [-0.73, -1.56, -0.73], [-0.73, -0.73, -1.56]]}], "infrared_active_frequencies_cm-1": [231, 609, 1172], "permittivity_that_each_adds": null, "other_optical_frequencies_cm-1": [-123, 392, 1135], "highest_polar_longitudinal_frequency_cm-1": 1280}, "measured": ["Measured on ZnSO4 (zincosite): refractive index 1.669 (at 589 nm).", "Measured on ZnSO4 (Pnma): refractive index 1.658 (298 K)."], "structure": {"cell": {"a": 7.789}, "sites": [["Zn", "4a", 0, 0, 0], ["S", "4c", 0.25, 0.25, 0.25], ["O", "16e", 0.1414, 0.1414, 0.1414]], "relaxed_in": "r²SCAN", "starting_structure": "a calculated one from the Materials Project"}, "ground_state": {"method": "r²SCAN", "program": "dft", "energy_above_hull_meV_per_atom": 97, "magnetic_order": "none"}, "notes_on_the_results": {"notes": ["The static permittivity is too unsure to count as a result. A vibration at Γ is imaginary, at 123i cm⁻¹, so in r²SCAN the crystal would distort, unless zero-point motion or heat holds it. The ions' response holds only at a minimum. Moving the atoms along the vibration at 123i cm⁻¹ would lower the space group to I-4, R3 or Cm, or further, depending on how its components are combined. As calculated, the static permittivity would be 3.75.", "The lowest optical vibration's kinetic energy is 100% O, and the highest one's 61% O and 39% S.", "The remaining notes are on the crystal's structure and ground state.", "The crystal lies 97 meV per atom above another structure of this formula, one built by analogy with a form of MgSO₄, in space group Cmcm.", "Another structure of this formula, a measured one (COD 9009831) in space group Pnma, lies 94 meV per atom below the crystal."]}, "run_times": {"this_property": ["r²SCAN DFPT Γ-point phonons, permittivity and Born charges with their ground state (6 atoms, 4×4×4 k-mesh, further k-points of its own for the field's response): 24 s on 4 vCPUs (AMD EPYC)."]}}